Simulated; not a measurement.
{"formula": "K3LiCu2F9", "space_group": "P-3m1", "property": "refractive index and optical absorption", "method": {"name": "r²SCAN by independent particles, moved to HSE06's gap, without excitons, local fields, phonons or spin–orbit coupling", "program": "dft", "known_error": "We have no test on magnets, and in our tests on 54 other crystals with direct gaps over 1.2 eV, it missed the refractive index measured below the gap by 3% on average."}, "notes": ["In a magnet one shift for all transitions is crude, and those within an ion's own shell, which colour many such crystals, are missing. Its magnetic order, with its orbitals, has less symmetry than the given structure, and so adds to any difference between polarisations. Domains, or warmth, would average that part out.", "The onsets share the error of HSE06's gap. In our tests on 44 magnetic insulators of 3d metals, HSE06 missed the measured gap, mostly an edge of absorption, by 0.7 eV on average, and was usually too wide.", "The remaining notes are on the crystal's structure and ground state.", "r²SCAN can choose the wrong magnetic order, or give one to a crystal that really has none."], "caution": "Some of these results are doubtful; see the notes after them.", "values": {"refractive_index_at_long_wavelengths": 2.23, "electronic_permittivity": 5.42, "refractive_index_at_589_nm": 1.68, "refractive_index_at_589_nm_by_polarisation": {"across c": 2.01, "along c": 1.87}, "birefringence_at_long_wavelengths": 1.436, "birefringence_at_589_nm": 2.49, "abbe_number": null, "onset_of_direct_absorption_at_1_per_μm_eV": 1.11, "onset_above_band_gap_eV": 0.08, "onset_of_direct_absorption_at_10_per_μm_eV": 1.12, "direct_absorption_at_589_nm_per_μm": 12, "efficiency_of_an_ideal_solar_cell_0.5_μm_thick_by_direct_absorption_percent": 18.4}, "structure": {"cell": {"a": 5.599, "c": 6.879}, "sites": [["K", "1a", 0, 0, 0], ["K", "2d", "1/3", "2/3", 0.3467], ["Li", "1b", 0, 0, 0.5], ["Cu", "2d", "1/3", "2/3", 0.8323], ["F", "3e", 0.5, 0, 0], ["F", "6i", 0.17, 0.83, 0.6762]], "relaxed_in": "r²SCAN", "starting_structure": "a calculated one from the Alexandria database"}, "ground_state": {"method": "r²SCAN", "program": "dft", "energy_above_hull_meV_per_atom": 14, "magnetic_order": "antiferromagnetic"}, "notes_on_the_results": {"notes": ["Every transition is moved up by 0.43 eV, which makes the least direct gap 1.11 eV, as in HSE06. The band gap in HSE06 is 1.03 eV, and without phonons nothing is absorbed between the two.", "The transition across r²SCAN's least direct gap is weak: its Kane energy 2|p|²/m is 0.29 eV, as a mean over polarisations (0.28 across c and 0.29 along c). No transition at that point up to 3.0 eV higher has a mean Kane energy of 1 eV. But absorption is strong just above that gap, so the transition across the least direct gap doesn't describe the edge.", "Some polarisation reaches 1 per μm at 1.11 eV, but from 1.47 to 2.04 eV none does, and only at 2.09 eV do they all. In between, the strongest absorption falls back to 0.00 per μm, at 1.74 eV.", "Up to 8 eV, the mean ε₂, smoothed by 0.1 eV, has peaks of 18 at 1.2 eV, 1.2 at 2.2 eV, 2.9 at 2.9 eV and 1.8 at 5.4 eV.", "Light of 589 nm lies above the direct gap, so the index there is the real part of a complex one, which we haven't tested and which can change fast with the wavelength. The mean index rises by 0.2287 from 656 to 486 nm, for an Abbe number of 3.0, which doesn't count, since the crystal absorbs at or near those wavelengths.", "The mean indices, the absorption, its onsets and the efficiency are from n and k averaged over the three principal polarisations, whose permittivities are the eigenvalues of the complex tensor. The electronic permittivity is the mean of those eigenvalues in the static limit, and so needn't be the mean index squared. At 589 nm the three polarisations have indices of 0.07, 2.42 and 2.56, and coefficients 4πk/λ of 19, 5.6 and 11 per μm. The calculated state has less symmetry than the space group, so the principal polarisations aren't those that the space group singles out, and this spectrum is that of one domain. A figure across c is from ε averaged over that plane. The onsets that are given for single polarisations are for linear ones, which needn't be these. Where the polarisations differ much, a real film or powder can be far from their mean, depending on its grains' size and orientation. For the first polarisation, ε₁ is negative, and a flat face would reflect 86% of the light, so the coefficient says how fast light dies away inside the crystal, and not how much of a beam is absorbed. Strong transitions at lower photon energies push at least one polarisation's ε₁ near or below zero there. Local fields and those transitions' lifetimes would move and weaken that resonance, so the values at this wavelength are only rough.", "Sunlight (AM1.5G) offers 46.7 mA/cm² above the band gap of 1.03 eV, of which a film 500 nm thick on a mirror, with no reflection at its front, absorbs 27.6 by direct transitions. With only the radiative loss of a perfect absorber with that gap, a film's efficiency would be 18.4%.", "At photon energies where a polarisation has a negative ε₁ and an ε₂ under 0.05, it reflects light and hardly absorbs it, so its k counts as zero in the absorption, the onsets and the efficiency. That holds for a uniform film, and for these smeared lines, which have no far tails. Lines with tails could absorb much of that light, and so could a film of very fine grains, unless all three ε₁ are negative. Counting that k would raise the efficiency from 18.4 to 29.8%. Part of the solar current comes from photon energies at which a polarisation has a negative ε₁, and a flat face would reflect over 90% of its light. Leaving those k out would lower the efficiency from 18.4 to 13.5%.", "The order of its spins splits polarisations that the given structure makes alike, so the spread of the onsets is unsure, and the birefringence may owe something to that order.", "The remaining notes are on the crystal's structure and ground state.", "In its magnetic order, a distortion strains the crystal by up to 1.5% and shifts atoms by up to 0.06 Å, which is averaged out in the structure that is given.", "Without a U, the gap in r²SCAN of a compound with moments on an open d shell can be several times too narrow."]}, "run_times": {"this_property": ["HSE06 single point with band energies (30 atoms, 18 k-points, bands at 7 k-points, spin-polarised): 85 s on 16 vCPUs (Intel Xeon).", "PBEsol+U single point (30 atoms, 8 k-points, spin-polarised): 13 s on 4 vCPUs (Intel Xeon).", "HSE06 single point (30 atoms, 18 k-points, spin-polarised): 35 s on 16 vCPUs (Intel Xeon).", "r²SCAN single point with independent-particle optics (30 atoms, 120 k-points, 60-point k-mesh for the optics, 215 bands, k·p interpolation between the k-points, spin-polarised): 85 s on 16 vCPUs (Intel Xeon).", "r²SCAN single point with independent-particle optics (30 atoms, 120 k-points, 1 k-point for the optics, 38 empty bands, spin-polarised): 1.9 min on 16 vCPUs (Intel Xeon).", "Together these used 86 vCPU-minutes."]}}